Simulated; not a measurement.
{"material": "amorphous Si₀.₉Al₀.₁O₁.₄₂N₀.₃₅ on GaN", "family": "amorphous insulators on GaN and silicon carbide", "design": {"channel": "GaN", "host": "Si", "guest": "Al", "share": 0.1, "nitrogen": 0.2}, "what": "one periodic stack of amorphous Si₀.₉Al₀.₁O₁.₄₂N₀.₃₅ and GaN(0001), with two interfaces", "formula": "Al5Ga120H18N139O76Si44", "method": "Quenched from the melt with the learned potential PET-MAD, and partly relaxed in r²SCAN with the channel's inner planes held. The barriers use this stack's line-up, HSE06 edges for the channel, and dielectric-dependent PBE0 edges for the vibrating glass. The channel is two mirrored halves, whose backs are capped with hydrogen and face each other across a gap.", "check_against_measurements": {"summary": "Barriers for holes were compared with 18 photoemission values from three groups, mostly of simple oxides on GaN. A change of insulator within one group's values was 0.63 eV off, against 1.03 eV for predicting no change, but among the metal oxides alone it was hardly better than predicting no change. Barriers for electrons failed the same check (1.6 eV off, no better than no change), and oxynitrides, the interface's own dipole and the other properties are unchecked.", "properties": {"barrier for holes": {"bar": "missed, with an error in a change of 0.63 eV, where 0.5 was allowed and predicting no change gives 1.03", "least_change_taken_as_resolved": "0.65 eV"}}, "failed": {"barrier for electrons": "an error in a change of 1.63 eV, against a bar of 0.50 and 1.60 for predicting no change"}}, "known_limit": "Against 12 measured cases on GaN and SiC, ten of this method's conduction edges were within about 0.8 eV, as often high as low. MgO's was about 3 eV too low, and that of an oxide of Al and Ti 1.5 eV too high. So a change in the barrier for electrons between insulators was no better than predicting none.", "caveats": ["By our own rule, a cell is partly crystallised if its cations' strongest Bragg peak is over half a perfect crystal's. Glassy ones have 0.15 to 0.4 of it, and some lie between.", "The hybrid's gaps of these glasses can miss those of real films by about 2 eV either way. Silica's is 9.9 eV against a measured 8.9 (Afanas'ev and Stesmans, 2000), and MgO's barriers on GaN are 2.3 eV for holes and 0.1 for electrons, against a measured 1.2 and 2.8 (Supardan and colleagues, 2019)."], "against_photoemission": "This very pair wasn't compared. In the check's SiO₂ on GaN, the barrier for holes is within 0.1 eV of the median of 2 series of measurements (whose values span 1.2 eV). Nitrogen moves the valence edge, and this design may miss by another amount.", "quench_ps": 13.8, "partly_crystallised": false, "strongest_bragg_peak_of_the_cations": 0.195, "barriers_ev": {"electrons": null, "holes": null}, "r2scan_gap_at_one_k_point_ev": 0.09, "largest_force_left_ev_angstrom": 0.039, "structure_from_learned_potential": {"lattice_angstrom": [[9.567, 5.524, 0.0], [-9.567, 5.524, 0.0], [0.0, 0.0, 48.815]], "sites_fractional": [["Ga", 0.0028, 0.5055, 0.5752], ["Ga", 0.1657, 0.8401, 0.576], ["Ga", 0.9971, 0.0032, 0.5723], ["Ga", 0.1682, 0.338, 0.576], ["Ga", 0.3369, 0.6688, 0.569], ["Ga", 0.3332, 0.1654, 0.5674], ["Ga", 0.521, 0.5005, 0.5766], ["Ga", 0.6725, 0.8367, 0.5738], ["Ga", 0.5078, 0.0019, 0.5766], ["Ga", 0.6649, 0.3511, 0.5762], ["Ga", 0.8418, 0.6758, 0.5743], ["Ga", 0.8325, 0.1782, 0.5727], ["N", 0.1709, 0.6736, 0.5626], ["N", 0.3384, 0.9995, 0.5628], ["N", 0.1684, 0.1729, 0.5619], ["N", 0.3442, 0.5019, 0.5653], ["N", 0.5026, 0.8354, 0.5611], ["N", 0.4951, 0.331, 0.559], ["N", 0.6723, 0.6711, 0.5608], ["N", 0.8317, 0.0088, 0.5609], ["N", 0.6612, 0.1767, 0.5618], ["N", 0.8385, 0.5057, 0.5617], ["N", 0.0044, 0.8395, 0.5595], ["N", 0.0079, 0.3413, 0.5608], ["Ga", 0.1651, 0.6673, 0.5214], ["Ga", 0.3342, 0.9977, 0.5214], ["Ga", 0.1654, 0.1674, 0.5208], ["Ga", 0.3352, 0.4984, 0.5219], ["Ga", 0.502, 0.8353, 0.5208], ["Ga", 0.5015, 0.3344, 0.52], ["Ga", 0.6678, 0.6672, 0.5214], ["Ga", 0.8326, 0.001, 0.5211], ["Ga", 0.6652, 0.1685, 0.522], ["Ga", 0.8337, 0.5003, 0.5218], ["Ga", 1.0, 0.8331, 0.5208], ["Ga", 0.0007, 0.3344, 0.5213], ["N", 0.0, 0.5, 0.5085], ["N", 0.1667, 0.8333, 0.5085], ["N", 0.0, 0.0, 0.5085], ["N", 0.1667, 0.3333, 0.5085], ["N", 0.3333, 0.6667, 0.5085], ["N", 0.3333, 0.1667, 0.5085], ["N", 0.5, 0.5, 0.5085], ["N", 0.6667, 0.8333, 0.5085], ["N", 0.5, 0.0, 0.5085], ["N", 0.6667, 0.3333, 0.5085], ["N", 0.8333, 0.6667, 0.5085], ["N", 0.8333, 0.1667, 0.5085], ["Ga", 0.0, 0.5, 0.4684], ["Ga", 0.1667, 0.8333, 0.4684], ["Ga", 0.0, 0.0, 0.4684], ["Ga", 0.1667, 0.3333, 0.4684], ["Ga", 0.3333, 0.6667, 0.4684], ["Ga", 0.3333, 0.1667, 0.4684], ["Ga", 0.5, 0.5, 0.4684], ["Ga", 0.6667, 0.8333, 0.4684], ["Ga", 0.5, 0.0, 0.4684], ["Ga", 0.6667, 0.3333, 0.4684], ["Ga", 0.8333, 0.6667, 0.4684], ["Ga", 0.8333, 0.1667, 0.4684], ["N", 0.1667, 0.6667, 0.4553], ["N", 0.3333, 1.0, 0.4553], ["N", 0.1667, 0.1667, 0.4553], ["N", 0.3333, 0.5, 0.4553], ["N", 0.5, 0.8333, 0.4553], ["N", 0.5, 0.3333, 0.4553], ["N", 0.6667, 0.6667, 0.4553], ["N", 0.8333, 1.0, 0.4553], ["N", 0.6667, 0.1667, 0.4553], ["N", 0.8333, 0.5, 0.4553], ["N", 0.0, 0.8333, 0.4553], ["N", 1.0, 0.3333, 0.4553], ["Ga", 0.1667, 0.6667, 0.4152], ["Ga", 0.3333, 1.0, 0.4152], ["Ga", 0.1667, 0.1667, 0.4152], ["Ga", 0.3333, 0.5, 0.4152], ["Ga", 0.5, 0.8333, 0.4152], ["Ga", 0.5, 0.3333, 0.4152], ["Ga", 0.6667, 0.6667, 0.4152], ["Ga", 0.8333, 1.0, 0.4152], ["Ga", 0.6667, 0.1667, 0.4152], ["Ga", 0.8333, 0.5, 0.4152], ["Ga", 0.0, 0.8333, 0.4152], ["Ga", 1.0, 0.3333, 0.4152], ["N", 0.0, 0.5, 0.402], ["N", 0.1667, 0.8333, 0.402], ["N", 0.0, 0.0, 0.402], ["N", 0.1667, 0.3333, 0.402], ["N", 0.3333, 0.6667, 0.402], ["N", 0.3333, 0.1667, 0.402], ["N", 0.5, 0.5, 0.402], ["N", 0.6667, 0.8333, 0.402], ["N", 0.5, 0.0, 0.402], ["N", 0.6667, 0.3333, 0.402], ["N", 0.8333, 0.6667, 0.402], ["N", 0.8333, 0.1667, 0.402], ["Ga", 0.0, 0.5, 0.362], ["Ga", 0.1667, 0.8333, 0.362], ["Ga", 0.0, 0.0, 0.362], ["Ga", 0.1667, 0.3333, 0.362], ["Ga", 0.3333, 0.6667, 0.362], ["Ga", 0.3333, 0.1667, 0.362], ["Ga", 0.5, 0.5, 0.362], ["Ga", 0.6667, 0.8333, 0.362], ["Ga", 0.5, 0.0, 0.362], ["Ga", 0.6667, 0.3333, 0.362], ["Ga", 0.8333, 0.6667, 0.362], ["Ga", 0.8333, 0.1667, 0.362], ["N", 0.1667, 0.6667, 0.3488], ["N", 0.3333, 1.0, 0.3488], ["N", 0.1667, 0.1667, 0.3488], ["N", 0.3333, 0.5, 0.3488], ["N", 0.5, 0.8333, 0.3488], ["N", 0.5, 0.3333, 0.3488], ["N", 0.6667, 0.6667, 0.3488], ["N", 0.8333, 1.0, 0.3488], ["N", 0.6667, 0.1667, 0.3488], ["N", 0.8333, 0.5, 0.3488], ["N", 0.0, 0.8333, 0.3488], ["N", 1.0, 0.3333, 0.3488], ["H", 0.3333, 1.0, 0.3279], ["H", 0.1667, 0.1667, 0.3279], ["H", 0.3333, 0.5, 0.3279], ["H", 0.5, 0.8333, 0.3279], ["H", 0.6667, 0.6667, 0.3279], ["H", 0.6667, 0.1667, 0.3279], ["H", 0.8333, 0.5, 0.3279], ["H", 0.0, 0.8333, 0.3279], ["H", 1.0, 0.3333, 0.3279], ["Ga", 0.0011, 0.4945, 0.9983], ["Ga", 0.1855, 0.8358, 0.9983], ["Ga", 0.0003, 0.0001, 0.0021], ["Ga", 0.1573, 0.3239, 0.0002], ["Ga", 0.332, 0.6536, 0.9986], ["Ga", 0.3297, 0.1669, 0.9985], ["Ga", 0.5009, 0.499, 0.0055], ["Ga", 0.6715, 0.8305, 1.0], ["Ga", 0.5017, 0.9991, 0.9995], ["Ga", 0.6674, 0.3321, 0.9958], ["Ga", 0.8453, 0.6698, 0.0016], ["Ga", 0.8254, 0.1624, 0.0028], ["N", 0.1678, 0.6599, 0.0122], ["N", 0.3392, 0.0045, 0.0125], ["N", 0.1678, 0.1659, 0.0144], ["N", 0.3305, 0.4898, 0.0145], ["N", 0.4987, 0.8279, 0.0108], ["N", 0.5025, 0.3316, 0.0115], ["N", 0.6723, 0.6627, 0.014], ["N", 0.8292, 0.9954, 0.0152], ["N", 0.6598, 0.1667, 0.0135], ["N", 0.835, 0.4968, 0.0112], ["N", 0.0127, 0.8356, 0.0126], ["N", 0.9952, 0.332, 0.0143], ["Ga", 0.1664, 0.6654, 0.0525], ["Ga", 0.3339, 0.0006, 0.0527], ["Ga", 0.1674, 0.1673, 0.0536], ["Ga", 0.3317, 0.4986, 0.0541], ["Ga", 0.4998, 0.8327, 0.0523], ["Ga", 0.5005, 0.3313, 0.0528], ["Ga", 0.6683, 0.6673, 0.0541], ["Ga", 0.8328, 0.9995, 0.0541], ["Ga", 0.6653, 0.1668, 0.0532], ["Ga", 0.8334, 0.4983, 0.0524], ["Ga", 0.0028, 0.8345, 0.053], ["Ga", 0.9998, 0.3338, 0.0537], ["N", 0.0, 0.5, 0.0663], ["N", 0.1667, 0.8333, 0.0663], ["N", 0.0, 0.0, 0.0663], ["N", 0.1667, 0.3333, 0.0663], ["N", 0.3333, 0.6667, 0.0663], ["N", 0.3333, 0.1667, 0.0663], ["N", 0.5, 0.5, 0.0663], ["N", 0.6667, 0.8333, 0.0663], ["N", 0.5, 0.0, 0.0663], ["N", 0.6667, 0.3333, 0.0663], ["N", 0.8333, 0.6667, 0.0663], ["N", 0.8333, 0.1667, 0.0663], ["Ga", 0.0, 0.5, 0.1064], ["Ga", 0.1667, 0.8333, 0.1064], ["Ga", 0.0, 0.0, 0.1064], ["Ga", 0.1667, 0.3333, 0.1064], ["Ga", 0.3333, 0.6667, 0.1064], ["Ga", 0.3333, 0.1667, 0.1064], ["Ga", 0.5, 0.5, 0.1064], ["Ga", 0.6667, 0.8333, 0.1064], ["Ga", 0.5, 0.0, 0.1064], ["Ga", 0.6667, 0.3333, 0.1064], ["Ga", 0.8333, 0.6667, 0.1064], ["Ga", 0.8333, 0.1667, 0.1064], ["N", 0.1667, 0.6667, 0.1195], ["N", 0.3333, 1.0, 0.1195], ["N", 0.1667, 0.1667, 0.1195], ["N", 0.3333, 0.5, 0.1195], ["N", 0.5, 0.8333, 0.1195], ["N", 0.5, 0.3333, 0.1195], ["N", 0.6667, 0.6667, 0.1195], ["N", 0.8333, 1.0, 0.1195], ["N", 0.6667, 0.1667, 0.1195], ["N", 0.8333, 0.5, 0.1195], ["N", 0.0, 0.8333, 0.1195], ["N", 1.0, 0.3333, 0.1195], ["Ga", 0.1667, 0.6667, 0.1596], ["Ga", 0.3333, 1.0, 0.1596], ["Ga", 0.1667, 0.1667, 0.1596], ["Ga", 0.3333, 0.5, 0.1596], ["Ga", 0.5, 0.8333, 0.1596], ["Ga", 0.5, 0.3333, 0.1596], ["Ga", 0.6667, 0.6667, 0.1596], ["Ga", 0.8333, 1.0, 0.1596], ["Ga", 0.6667, 0.1667, 0.1596], ["Ga", 0.8333, 0.5, 0.1596], ["Ga", 0.0, 0.8333, 0.1596], ["Ga", 1.0, 0.3333, 0.1596], ["N", 0.0, 0.5, 0.1727], ["N", 0.1667, 0.8333, 0.1727], ["N", 0.0, 0.0, 0.1727], ["N", 0.1667, 0.3333, 0.1727], ["N", 0.3333, 0.6667, 0.1727], ["N", 0.3333, 0.1667, 0.1727], ["N", 0.5, 0.5, 0.1727], ["N", 0.6667, 0.8333, 0.1727], ["N", 0.5, 0.0, 0.1727], ["N", 0.6667, 0.3333, 0.1727], ["N", 0.8333, 0.6667, 0.1727], ["N", 0.8333, 0.1667, 0.1727], ["Ga", 0.0, 0.5, 0.2128], ["Ga", 0.1667, 0.8333, 0.2128], ["Ga", 0.0, 0.0, 0.2128], ["Ga", 0.1667, 0.3333, 0.2128], ["Ga", 0.3333, 0.6667, 0.2128], ["Ga", 0.3333, 0.1667, 0.2128], ["Ga", 0.5, 0.5, 0.2128], ["Ga", 0.6667, 0.8333, 0.2128], ["Ga", 0.5, 0.0, 0.2128], ["Ga", 0.6667, 0.3333, 0.2128], ["Ga", 0.8333, 0.6667, 0.2128], ["Ga", 0.8333, 0.1667, 0.2128], ["N", 0.1667, 0.6667, 0.2259], ["N", 0.3333, 1.0, 0.2259], ["N", 0.1667, 0.1667, 0.2259], ["N", 0.3333, 0.5, 0.2259], ["N", 0.5, 0.8333, 0.2259], ["N", 0.5, 0.3333, 0.2259], ["N", 0.6667, 0.6667, 0.2259], ["N", 0.8333, 1.0, 0.2259], ["N", 0.6667, 0.1667, 0.2259], ["N", 0.8333, 0.5, 0.2259], ["N", 0.0, 0.8333, 0.2259], ["N", 1.0, 0.3333, 0.2259], ["H", 0.3333, 1.0, 0.2468], ["H", 0.1667, 0.1667, 0.2468], ["H", 0.3333, 0.5, 0.2468], ["H", 0.5, 0.8333, 0.2468], ["H", 0.6667, 0.6667, 0.2468], ["H", 0.6667, 0.1667, 0.2468], ["H", 0.8333, 0.5, 0.2468], ["H", 0.0, 0.8333, 0.2468], ["H", 1.0, 0.3333, 0.2468], ["O", 0.3165, 0.0563, 0.8228], ["Si", 0.9434, 0.7271, 0.7232], ["Si", 0.1942, 0.7437, 0.8317], ["Si", 0.3384, 0.1257, 0.7042], ["O", 0.6784, 0.9222, 0.9071], ["O", 0.2838, 0.6406, 0.782], ["O", 0.891, 0.7087, 0.9619], ["Si", 0.8277, 0.901, 0.8143], ["Si", 0.7271, 0.5725, 0.6269], ["O", 0.4691, 0.1242, 0.6877], ["O", 0.5304, 0.4581, 0.7979], ["O", 0.8139, 0.8342, 0.845], ["O", 0.4111, 0.3135, 0.8417], ["O", 0.6493, 0.2312, 0.6471], ["Si", 0.0544, 0.4134, 0.821], ["Si", 0.2434, 0.4513, 0.9459], ["Al", 0.4162, 0.4265, 0.7274], ["O", 0.3293, 0.9626, 0.9148], ["O", 0.5146, 0.0131, 0.958], ["Al", 0.0459, 0.7126, 0.9484], ["Si", 0.6297, 0.3999, 0.9319], ["O", 0.0021, 0.8961, 0.6551], ["Si", 0.8273, 0.9068, 0.7055], ["O", 0.2901, 0.7896, 0.7376], ["O", 0.5001, 0.7682, 0.653], ["O", 0.3357, 0.3912, 0.9327], ["N", 0.224, 0.8219, 0.9602], ["O", 0.9249, 0.1051, 0.9234], ["Si", 0.714, 0.3001, 0.8147], ["Si", 0.4326, 0.0209, 0.8126], ["O", 0.1086, 0.7821, 0.8093], ["Si", 0.5466, 0.3635, 0.7743], ["O", 0.7573, 0.1885, 0.6897], ["Si", 0.69, 0.0063, 0.7488], ["N", 0.81, 0.1549, 0.9647], ["Si", 0.9606, 0.1554, 0.9546], ["Si", 0.0056, 0.8645, 0.6229], ["O", 0.1947, 0.1341, 0.9123], ["N", 0.3983, 0.9668, 0.7793], ["O", 0.439, 0.7156, 0.7089], ["O", 0.1825, 0.5067, 0.9213], ["O", 0.4046, 0.2106, 0.7746], ["O", 0.3099, 0.1698, 0.9619], ["O", 0.9036, 0.837, 0.7936], ["Si", 0.3191, 0.0512, 0.7643], ["N", 0.0132, 0.7245, 0.7553], ["O", 0.3711, 0.8371, 0.8194], ["Si", 0.0581, 0.7336, 0.8832], ["O", 0.1294, 0.3389, 0.6143], ["O", 0.3462, 0.2705, 0.7098], ["O", 0.75, 0.3012, 0.869], ["Si", 0.6877, 0.1364, 0.6279], ["Si", 0.3517, 0.9552, 0.8821], ["Si", 0.9035, 0.2027, 0.7933], ["Al", 0.7715, 0.4649, 0.8719], ["N", 0.8677, 0.7019, 0.6131], ["N", 0.142, 0.1094, 0.8565], ["Si", 0.527, 0.8419, 0.8925], ["O", 0.6854, 0.4122, 0.8346], ["O", 0.0226, 0.5045, 0.6129], ["Al", 0.9946, 0.156, 0.8501], ["N", 0.2126, 0.8037, 0.8647], ["Si", 0.4475, 0.8264, 0.7299], ["N", 0.9347, 0.0596, 0.6867], ["Si", 0.3696, 0.89, 0.9393], ["N", 0.6145, 0.4512, 0.6053], ["O", 0.661, 0.8111, 0.6109], ["O", 0.3353, 0.5877, 0.9646], ["O", 0.1039, 0.5257, 0.7434], ["O", 0.1612, 0.1841, 0.6532], ["O", 0.301, 0.457, 0.7472], ["Si", 0.6803, 0.1644, 0.9478], ["O", 0.868, 0.1568, 0.8731], ["O", 0.9884, 0.9878, 0.6087], ["N", 0.7841, 0.1333, 0.7686], ["O", 0.6864, 0.1557, 0.9149], ["O", 0.7284, 0.4738, 0.9058], ["O", 0.6735, 0.3394, 0.7846], ["Si", 0.3032, 0.1512, 0.8478], ["O", 0.1308, 0.5792, 0.8288], ["N", 0.1067, 0.315, 0.9624], ["O", 0.076, 0.8757, 0.8958], ["O", 0.6854, 0.7865, 0.9648], ["Si", 0.638, 0.7448, 0.8454], ["O", 0.3288, 0.0432, 0.732], ["O", 0.608, 0.5827, 0.8461], ["O", 0.4937, 0.9549, 0.8765], ["Si", 0.6329, 0.2248, 0.6809], ["O", 0.159, 0.9849, 0.7742], ["O", 0.7889, 0.6125, 0.7136], ["O", 0.1928, 0.0308, 0.6884], ["Si", 0.389, 0.8061, 0.7836], ["O", 0.0509, 0.6509, 0.9136], ["Si", 0.6713, 0.5224, 0.6916], ["Si", 0.193, 0.4834, 0.765], ["Si", 0.9844, 0.3516, 0.6237], ["Si", 0.3238, 0.2375, 0.9322], ["O", 0.3024, 0.4714, 0.6601], ["Si", 0.8067, 0.2337, 0.8907], ["Si", 0.7487, 0.7083, 0.9477], ["O", 0.5288, 0.532, 0.6972], ["O", 0.478, 0.2856, 0.9197], ["Si", 0.0355, 0.4969, 0.9254], ["N", 0.9114, 0.0796, 0.8145], ["O", 0.5183, 0.8273, 0.7622], ["O", 0.9355, 0.9823, 0.8845], ["O", 0.1477, 0.869, 0.612], ["N", 0.8298, 0.2357, 0.6088], ["O", 0.9467, 0.8705, 0.7155], ["N", 0.5565, 0.9904, 0.6135], ["Si", 0.5997, 0.8799, 0.6317], ["O", 0.9295, 0.6197, 0.8659], ["O", 0.7368, 0.0404, 0.6483], ["Si", 0.1213, 0.6761, 0.7371], ["O", 0.5878, 0.1366, 0.8207], ["O", 0.7069, 0.5707, 0.659], ["O", 0.5571, 0.436, 0.7457], ["O", 0.569, 0.9899, 0.7262], ["N", 0.8736, 0.3192, 0.8147], ["O", 0.0037, 0.5318, 0.9573], ["N", 0.9951, 0.3006, 0.6565], ["O", 0.7656, 0.9326, 0.7335], ["Si", 0.8325, 0.9505, 0.9099], ["Si", 0.0989, 0.0309, 0.8878], ["N", 0.5263, 0.7419, 0.8676], ["O", 0.3674, 0.1005, 0.8722], ["Si", 0.0404, 0.8296, 0.7842], ["O", 0.6367, 0.5391, 0.9477], ["O", 0.815, 0.8002, 0.9206], ["O", 0.4222, 0.7996, 0.9207], ["O", 0.054, 0.6889, 0.708], ["O", 0.0958, 0.3376, 0.8436], ["Si", 0.8657, 0.1535, 0.6727], ["Al", 0.5201, 0.6831, 0.682], ["Si", 0.5509, 0.4423, 0.8299], ["N", 0.0812, 0.3627, 0.788], ["Si", 0.0743, 0.0442, 0.6718], ["O", 0.65, 0.8082, 0.8124], ["O", 0.9822, 0.031, 0.9668], ["N", 0.6692, 0.3102, 0.9569], ["Si", 0.1719, 0.3352, 0.6508], ["O", 0.7046, 0.7972, 0.6864], ["O", 0.9222, 0.3677, 0.9094], ["O", 0.6659, 0.3744, 0.6919]]}, "structure_after_r2scan": {"lattice_angstrom": [[9.567, 5.524, 0.0], [-9.567, 5.524, 0.0], [0.0, 0.0, 48.815]], "sites_fractional": [["Ga", 0.9999, 0.5029, 0.5756], ["Ga", 0.1623, 0.8379, 0.5766], ["Ga", 0.9938, 0.9997, 0.5731], ["Ga", 0.1635, 0.3344, 0.5759], ["Ga", 0.3346, 0.6666, 0.57], ["Ga", 0.3316, 0.1644, 0.5686], ["Ga", 0.5175, 0.4972, 0.5773], ["Ga", 0.6691, 0.8333, 0.5745], ["Ga", 0.5049, 0.9986, 0.5771], ["Ga", 0.6625, 0.348, 0.5767], ["Ga", 0.8383, 0.6725, 0.575], ["Ga", 0.8285, 0.1751, 0.5731], ["N", 0.1683, 0.6715, 0.5629], ["N", 0.3355, 0.9976, 0.5631], ["N", 0.1654, 0.1694, 0.5622], ["N", 0.3402, 0.4988, 0.5652], ["N", 0.5004, 0.8329, 0.5613], ["N", 0.4934, 0.3293, 0.5591], ["N", 0.6693, 0.6683, 0.5613], ["N", 0.8286, 0.0059, 0.5612], ["N", 0.6578, 0.1732, 0.5619], ["N", 0.8358, 0.5032, 0.5619], ["N", 0.001, 0.8365, 0.5598], ["N", 0.0036, 0.3386, 0.5608], ["Ga", 0.1649, 0.6671, 0.5218], ["Ga", 0.334, 0.9977, 0.5218], ["Ga", 0.1651, 0.167, 0.5212], ["Ga", 0.335, 0.4982, 0.5222], ["Ga", 0.5017, 0.8349, 0.5212], ["Ga", 0.5011, 0.3341, 0.5202], ["Ga", 0.6675, 0.6669, 0.5218], ["Ga", 0.8322, 0.0008, 0.5215], ["Ga", 0.6646, 0.1681, 0.5222], ["Ga", 0.8334, 0.5002, 0.5221], ["Ga", 0.9994, 0.8327, 0.5211], ["Ga", 0.0001, 0.3341, 0.5215], ["N", 0.0, 0.5, 0.5085], ["N", 0.1667, 0.8333, 0.5085], ["N", 0.0, 0.0, 0.5085], ["N", 0.1667, 0.3333, 0.5085], ["N", 0.3333, 0.6667, 0.5085], ["N", 0.3333, 0.1667, 0.5085], ["N", 0.5, 0.5, 0.5085], ["N", 0.6667, 0.8333, 0.5085], ["N", 0.5, 0.0, 0.5085], ["N", 0.6667, 0.3333, 0.5085], ["N", 0.8333, 0.6667, 0.5085], ["N", 0.8333, 0.1667, 0.5085], ["Ga", 0.0, 0.5, 0.4684], ["Ga", 0.1667, 0.8333, 0.4684], ["Ga", 0.0, 0.0, 0.4684], ["Ga", 0.1667, 0.3333, 0.4684], ["Ga", 0.3333, 0.6667, 0.4684], ["Ga", 0.3333, 0.1667, 0.4684], ["Ga", 0.5, 0.5, 0.4684], ["Ga", 0.6667, 0.8333, 0.4684], ["Ga", 0.5, 0.0, 0.4684], ["Ga", 0.6667, 0.3333, 0.4684], ["Ga", 0.8333, 0.6667, 0.4684], ["Ga", 0.8333, 0.1667, 0.4684], ["N", 0.1667, 0.6667, 0.4553], ["N", 0.3333, 1.0, 0.4553], ["N", 0.1667, 0.1667, 0.4553], ["N", 0.3333, 0.5, 0.4553], ["N", 0.5, 0.8333, 0.4553], ["N", 0.5, 0.3333, 0.4553], ["N", 0.6667, 0.6667, 0.4553], ["N", 0.8333, 1.0, 0.4553], ["N", 0.6667, 0.1667, 0.4553], ["N", 0.8333, 0.5, 0.4553], ["N", 0.0, 0.8333, 0.4553], ["N", 1.0, 0.3333, 0.4553], ["Ga", 0.1667, 0.6667, 0.4152], ["Ga", 0.3333, 1.0, 0.4152], ["Ga", 0.1667, 0.1667, 0.4152], ["Ga", 0.3333, 0.5, 0.4152], ["Ga", 0.5, 0.8333, 0.4152], ["Ga", 0.5, 0.3333, 0.4152], ["Ga", 0.6667, 0.6667, 0.4152], ["Ga", 0.8333, 1.0, 0.4152], ["Ga", 0.6667, 0.1667, 0.4152], ["Ga", 0.8333, 0.5, 0.4152], ["Ga", 0.0, 0.8333, 0.4152], ["Ga", 1.0, 0.3333, 0.4152], ["N", 0.0, 0.5, 0.402], ["N", 0.1667, 0.8333, 0.402], ["N", 0.0, 0.0, 0.402], ["N", 0.1667, 0.3333, 0.402], ["N", 0.3333, 0.6667, 0.402], ["N", 0.3333, 0.1667, 0.402], ["N", 0.5, 0.5, 0.402], ["N", 0.6667, 0.8333, 0.402], ["N", 0.5, 0.0, 0.402], ["N", 0.6667, 0.3333, 0.402], ["N", 0.8333, 0.6667, 0.402], ["N", 0.8333, 0.1667, 0.402], ["Ga", 0.0, 0.5, 0.362], ["Ga", 0.1667, 0.8333, 0.362], ["Ga", 0.0, 0.0, 0.362], ["Ga", 0.1667, 0.3333, 0.362], ["Ga", 0.3333, 0.6667, 0.362], ["Ga", 0.3333, 0.1667, 0.362], ["Ga", 0.5, 0.5, 0.362], ["Ga", 0.6667, 0.8333, 0.362], ["Ga", 0.5, 0.0, 0.362], ["Ga", 0.6667, 0.3333, 0.362], ["Ga", 0.8333, 0.6667, 0.362], ["Ga", 0.8333, 0.1667, 0.362], ["N", 0.1667, 0.6667, 0.3488], ["N", 0.3333, 1.0, 0.3488], ["N", 0.1667, 0.1667, 0.3488], ["N", 0.3333, 0.5, 0.3488], ["N", 0.5, 0.8333, 0.3488], ["N", 0.5, 0.3333, 0.3488], ["N", 0.6667, 0.6667, 0.3488], ["N", 0.8333, 1.0, 0.3488], ["N", 0.6667, 0.1667, 0.3488], ["N", 0.8333, 0.5, 0.3488], ["N", 0.0, 0.8333, 0.3488], ["N", 1.0, 0.3333, 0.3488], ["H", 0.3333, 1.0, 0.3279], ["H", 0.1667, 0.1667, 0.3279], ["H", 0.3333, 0.5, 0.3279], ["H", 0.5, 0.8333, 0.3279], ["H", 0.6667, 0.6667, 0.3279], ["H", 0.6667, 0.1667, 0.3279], ["H", 0.8333, 0.5, 0.3279], ["H", 0.0, 0.8333, 0.3279], ["H", 1.0, 0.3333, 0.3279], ["Ga", 0.0017, 0.496, 0.9978], ["Ga", 0.1852, 0.8376, 0.9984], ["Ga", 0.0007, 0.0029, 0.0023], ["Ga", 0.1588, 0.3266, 1.0], ["Ga", 0.3325, 0.6554, 0.9986], ["Ga", 0.3305, 0.1691, 0.9986], ["Ga", 0.5016, 0.5012, 0.0043], ["Ga", 0.6717, 0.8323, 0.0002], ["Ga", 0.5023, 0.0015, 0.9994], ["Ga", 0.668, 0.3343, 0.9959], ["Ga", 0.845, 0.6716, 0.0014], ["Ga", 0.8256, 0.164, 0.0028], ["N", 0.1684, 0.6615, 0.0122], ["N", 0.3397, 0.0063, 0.0125], ["N", 0.1689, 0.1683, 0.0145], ["N", 0.3315, 0.4917, 0.0145], ["N", 0.4991, 0.8299, 0.0109], ["N", 0.5032, 0.3341, 0.0117], ["N", 0.6726, 0.664, 0.014], ["N", 0.8292, 0.9971, 0.0154], ["N", 0.6602, 0.1684, 0.0136], ["N", 0.8362, 0.4993, 0.0113], ["N", 0.0124, 0.8376, 0.0127], ["N", 0.9959, 0.3335, 0.0143], ["Ga", 0.1663, 0.6652, 0.0523], ["Ga", 0.334, 0.001, 0.0526], ["Ga", 0.1676, 0.1678, 0.0535], ["Ga", 0.3319, 0.4985, 0.0539], ["Ga", 0.4996, 0.833, 0.0522], ["Ga", 0.5006, 0.3321, 0.0525], ["Ga", 0.6681, 0.667, 0.0539], ["Ga", 0.8327, 0.9997, 0.0541], ["Ga", 0.6652, 0.167, 0.0531], ["Ga", 0.8337, 0.4987, 0.0521], ["Ga", 0.0028, 0.8346, 0.0529], ["Ga", 0.9999, 0.3343, 0.0534], ["N", 0.0, 0.5, 0.0663], ["N", 0.1667, 0.8333, 0.0663], ["N", 0.0, 0.0, 0.0663], ["N", 0.1667, 0.3333, 0.0663], ["N", 0.3333, 0.6667, 0.0663], ["N", 0.3333, 0.1667, 0.0663], ["N", 0.5, 0.5, 0.0663], ["N", 0.6667, 0.8333, 0.0663], ["N", 0.5, 0.0, 0.0663], ["N", 0.6667, 0.3333, 0.0663], ["N", 0.8333, 0.6667, 0.0663], ["N", 0.8333, 0.1667, 0.0663], ["Ga", 0.0, 0.5, 0.1064], ["Ga", 0.1667, 0.8333, 0.1064], ["Ga", 0.0, 0.0, 0.1064], ["Ga", 0.1667, 0.3333, 0.1064], ["Ga", 0.3333, 0.6667, 0.1064], ["Ga", 0.3333, 0.1667, 0.1064], ["Ga", 0.5, 0.5, 0.1064], ["Ga", 0.6667, 0.8333, 0.1064], ["Ga", 0.5, 0.0, 0.1064], ["Ga", 0.6667, 0.3333, 0.1064], ["Ga", 0.8333, 0.6667, 0.1064], ["Ga", 0.8333, 0.1667, 0.1064], ["N", 0.1667, 0.6667, 0.1195], ["N", 0.3333, 1.0, 0.1195], ["N", 0.1667, 0.1667, 0.1195], ["N", 0.3333, 0.5, 0.1195], ["N", 0.5, 0.8333, 0.1195], ["N", 0.5, 0.3333, 0.1195], ["N", 0.6667, 0.6667, 0.1195], ["N", 0.8333, 1.0, 0.1195], ["N", 0.6667, 0.1667, 0.1195], ["N", 0.8333, 0.5, 0.1195], ["N", 0.0, 0.8333, 0.1195], ["N", 1.0, 0.3333, 0.1195], ["Ga", 0.1667, 0.6667, 0.1596], ["Ga", 0.3333, 1.0, 0.1596], ["Ga", 0.1667, 0.1667, 0.1596], ["Ga", 0.3333, 0.5, 0.1596], ["Ga", 0.5, 0.8333, 0.1596], ["Ga", 0.5, 0.3333, 0.1596], ["Ga", 0.6667, 0.6667, 0.1596], ["Ga", 0.8333, 1.0, 0.1596], ["Ga", 0.6667, 0.1667, 0.1596], ["Ga", 0.8333, 0.5, 0.1596], ["Ga", 0.0, 0.8333, 0.1596], ["Ga", 1.0, 0.3333, 0.1596], ["N", 0.0, 0.5, 0.1727], ["N", 0.1667, 0.8333, 0.1727], ["N", 0.0, 0.0, 0.1727], ["N", 0.1667, 0.3333, 0.1727], ["N", 0.3333, 0.6667, 0.1727], ["N", 0.3333, 0.1667, 0.1727], ["N", 0.5, 0.5, 0.1727], ["N", 0.6667, 0.8333, 0.1727], ["N", 0.5, 0.0, 0.1727], ["N", 0.6667, 0.3333, 0.1727], ["N", 0.8333, 0.6667, 0.1727], ["N", 0.8333, 0.1667, 0.1727], ["Ga", 0.0, 0.5, 0.2128], ["Ga", 0.1667, 0.8333, 0.2128], ["Ga", 0.0, 0.0, 0.2128], ["Ga", 0.1667, 0.3333, 0.2128], ["Ga", 0.3333, 0.6667, 0.2128], ["Ga", 0.3333, 0.1667, 0.2128], ["Ga", 0.5, 0.5, 0.2128], ["Ga", 0.6667, 0.8333, 0.2128], ["Ga", 0.5, 0.0, 0.2128], ["Ga", 0.6667, 0.3333, 0.2128], ["Ga", 0.8333, 0.6667, 0.2128], ["Ga", 0.8333, 0.1667, 0.2128], ["N", 0.1667, 0.6667, 0.2259], ["N", 0.3333, 1.0, 0.2259], ["N", 0.1667, 0.1667, 0.2259], ["N", 0.3333, 0.5, 0.2259], ["N", 0.5, 0.8333, 0.2259], ["N", 0.5, 0.3333, 0.2259], ["N", 0.6667, 0.6667, 0.2259], ["N", 0.8333, 1.0, 0.2259], ["N", 0.6667, 0.1667, 0.2259], ["N", 0.8333, 0.5, 0.2259], ["N", 0.0, 0.8333, 0.2259], ["N", 1.0, 0.3333, 0.2259], ["H", 0.3333, 1.0, 0.2468], ["H", 0.1667, 0.1667, 0.2468], ["H", 0.3333, 0.5, 0.2468], ["H", 0.5, 0.8333, 0.2468], ["H", 0.6667, 0.6667, 0.2468], ["H", 0.6667, 0.1667, 0.2468], ["H", 0.8333, 0.5, 0.2468], ["H", 0.0, 0.8333, 0.2468], ["H", 1.0, 0.3333, 0.2468], ["O", 0.3127, 0.0536, 0.8235], ["Si", 0.9397, 0.7236, 0.7242], ["Si", 0.1911, 0.7416, 0.8321], ["Si", 0.332, 0.1214, 0.7045], ["O", 0.6769, 0.9258, 0.9089], ["O", 0.2825, 0.6366, 0.7829], ["O", 0.8923, 0.7126, 0.9619], ["Si", 0.8245, 0.8988, 0.8154], ["Si", 0.7205, 0.5644, 0.628], ["O", 0.4637, 0.1195, 0.6884], ["O", 0.5284, 0.4586, 0.7976], ["O", 0.8125, 0.8319, 0.8463], ["O", 0.41, 0.3134, 0.8416], ["O", 0.6445, 0.227, 0.6482], ["Si", 0.0489, 0.4103, 0.8219], ["Si", 0.2449, 0.4559, 0.9454], ["Al", 0.4088, 0.4214, 0.7276], ["O", 0.3294, 0.9652, 0.9148], ["O", 0.5139, 0.0174, 0.9585], ["Al", 0.047, 0.7175, 0.9477], ["Si", 0.6306, 0.4041, 0.9322], ["O", 0.9928, 0.8873, 0.6558], ["Si", 0.827, 0.9067, 0.7072], ["O", 0.2851, 0.7852, 0.739], ["O", 0.4997, 0.7673, 0.6548], ["O", 0.334, 0.3934, 0.9319], ["N", 0.2242, 0.8254, 0.9605], ["O", 0.9257, 0.1072, 0.9237], ["Si", 0.7096, 0.2977, 0.8143], ["Si", 0.4286, 0.019, 0.8129], ["O", 0.1047, 0.7794, 0.8099], ["Si", 0.541, 0.3603, 0.7743], ["O", 0.7518, 0.1823, 0.6903], ["Si", 0.6819, 0.9993, 0.7504], ["N", 0.8093, 0.1579, 0.9648], ["Si", 0.961, 0.1605, 0.9545], ["Si", 0.997, 0.8574, 0.6237], ["O", 0.1938, 0.1336, 0.913], ["N", 0.3921, 0.9638, 0.7799], ["O", 0.4362, 0.7127, 0.7104], ["O", 0.185, 0.5153, 0.9216], ["O", 0.3982, 0.2083, 0.7751], ["O", 0.3123, 0.1786, 0.9622], ["O", 0.8985, 0.8331, 0.7947], ["Si", 0.3131, 0.0486, 0.7649], ["N", 0.0079, 0.72, 0.7563], ["O", 0.3681, 0.8349, 0.82], ["Si", 0.0556, 0.7371, 0.8829], ["O", 0.1159, 0.3264, 0.6135], ["O", 0.341, 0.2674, 0.7093], ["O", 0.7516, 0.31, 0.8702], ["Si", 0.6804, 0.132, 0.6287], ["Si", 0.3507, 0.956, 0.8821], ["Si", 0.8976, 0.198, 0.7943], ["Al", 0.7672, 0.4707, 0.8716], ["N", 0.8605, 0.6943, 0.6139], ["N", 0.1418, 0.1112, 0.857], ["Si", 0.5275, 0.8439, 0.8934], ["O", 0.6826, 0.4109, 0.8343], ["O", 0.0167, 0.4991, 0.6132], ["Al", 0.989, 0.153, 0.8511], ["N", 0.2105, 0.8046, 0.865], ["Si", 0.4426, 0.8244, 0.7308], ["N", 0.932, 0.0571, 0.6876], ["Si", 0.3694, 0.8938, 0.9394], ["N", 0.6097, 0.4449, 0.6058], ["O", 0.6508, 0.8046, 0.6114], ["O", 0.3403, 0.5885, 0.9649], ["O", 0.0997, 0.5218, 0.7446], ["O", 0.1496, 0.1711, 0.6517], ["O", 0.2942, 0.4498, 0.7477], ["Si", 0.6797, 0.1679, 0.9478], ["O", 0.8593, 0.1532, 0.8738], ["O", 0.9753, 0.9775, 0.6092], ["N", 0.7748, 0.1264, 0.7703], ["O", 0.6832, 0.1587, 0.915], ["O", 0.7294, 0.4815, 0.9062], ["O", 0.6673, 0.3353, 0.7844], ["Si", 0.3022, 0.1516, 0.8479], ["O", 0.1268, 0.5768, 0.8298], ["N", 0.1071, 0.3215, 0.9625], ["O", 0.0736, 0.8773, 0.8967], ["O", 0.6884, 0.7896, 0.9654], ["Si", 0.6372, 0.7424, 0.8464], ["O", 0.3196, 0.0395, 0.7324], ["O", 0.6065, 0.5795, 0.8468], ["O", 0.4922, 0.9538, 0.8769], ["Si", 0.6275, 0.2198, 0.682], ["O", 0.1533, 0.9815, 0.775], ["O", 0.7846, 0.61, 0.7144], ["O", 0.1879, 0.0263, 0.6881], ["Si", 0.3831, 0.803, 0.7842], ["O", 0.0486, 0.6521, 0.9133], ["Si", 0.6662, 0.5172, 0.6929], ["Si", 0.1887, 0.4783, 0.7661], ["Si", 0.976, 0.3455, 0.6239], ["Si", 0.3245, 0.241, 0.9319], ["O", 0.2964, 0.4588, 0.6571], ["Si", 0.8046, 0.2367, 0.891], ["Si", 0.7492, 0.7112, 0.9476], ["O", 0.5251, 0.5305, 0.6978], ["O", 0.4792, 0.2891, 0.92], ["Si", 0.0352, 0.4999, 0.9254], ["N", 0.9061, 0.0765, 0.8159], ["O", 0.5164, 0.8277, 0.7632], ["O", 0.9358, 0.9873, 0.8846], ["O", 0.1401, 0.8651, 0.6124], ["N", 0.8205, 0.2316, 0.6091], ["O", 0.9455, 0.8689, 0.717], ["N", 0.5493, 0.9857, 0.6144], ["Si", 0.5946, 0.8764, 0.6326], ["O", 0.9253, 0.6252, 0.8659], ["O", 0.7308, 0.0356, 0.6487], ["Si", 0.1155, 0.671, 0.7382], ["O", 0.5834, 0.1348, 0.8212], ["O", 0.703, 0.5636, 0.66], ["O", 0.5507, 0.4311, 0.7455], ["O", 0.5642, 0.9872, 0.7271], ["N", 0.8684, 0.3162, 0.8153], ["O", 0.0051, 0.5368, 0.9573], ["N", 0.9884, 0.2932, 0.6563], ["O", 0.762, 0.9303, 0.7348], ["Si", 0.8315, 0.954, 0.9098], ["Si", 0.0991, 0.0335, 0.888], ["N", 0.5307, 0.7403, 0.8699], ["O", 0.3674, 0.1021, 0.8725], ["Si", 0.035, 0.826, 0.785], ["O", 0.6366, 0.5413, 0.9489], ["O", 0.8148, 0.8037, 0.9207], ["O", 0.4224, 0.8024, 0.9216], ["O", 0.0494, 0.6842, 0.709], ["O", 0.0868, 0.3351, 0.8452], ["Si", 0.861, 0.1486, 0.6734], ["Al", 0.5253, 0.6879, 0.684], ["Si", 0.5494, 0.4418, 0.8295], ["N", 0.0777, 0.3593, 0.7893], ["Si", 0.0672, 0.0371, 0.672], ["O", 0.6463, 0.8061, 0.8139], ["O", 0.9837, 0.0385, 0.9675], ["N", 0.6699, 0.314, 0.9572], ["Si", 0.1624, 0.3229, 0.6493], ["O", 0.7064, 0.7971, 0.6877], ["O", 0.9229, 0.3648, 0.9108], ["O", 0.6622, 0.3696, 0.6933]]}, "definitions": "The barrier for holes is the channel's valence edge less the insulator's, and that for electrons is the insulator's conduction edge less the channel's. By our own rule, the glass's valence edge passes over one filled level for every 20 anions, which in oxides usually puts it 0.2 to 0.7 eV under the highest, and with nitrogen can put it further. Its conduction edge passes over up to as many empty levels that are spread over fewer than ten atoms.", "notes_on_the_results": {"why_null": "Most of this design's stacks have no gap, so charge can cross their interfaces and pin the line-up. The mean barriers are left null, as are those of each stack with no gap."}, "run_times": ["r²SCAN and HSE06 on the channel's crystal (4 atoms): 11 s on 16 vCPUs (Intel Xeon).", "melt, quench and vibrations of the glass with PET-MAD, 6 runs (119 atoms): 1,418 to 2,712 s each on 4 vCPUs (AMD EPYC, Intel Xeon).", "r²SCAN relaxation of the glass in the DFT code, 6 runs (119 atoms): 96 to 355 s each on 16 vCPUs (AMD EPYC, Intel Xeon).", "levels of the glass in the DFT code, once with HSE06 and twice with dielectric-dependent PBE0, 6 runs (119 atoms): 161 to 348 s each on 16 vCPUs (AMD EPYC, Intel Xeon).", "melt and quench of the insulator on the channel with PET-MAD, 10 runs (312 atoms): 857 to 2,342 s each on 16 vCPUs (AMD EPYC, Intel Xeon).", "r²SCAN relaxation of the stack in the DFT code, 10 runs (402 atoms): 394 to 1,782 s each on 16 vCPUs (AMD EPYC, Intel Xeon)."]}